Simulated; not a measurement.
{"formula": "BaErCuS3", "space_group": "Cmcm", "property": "Seebeck coefficient against doping and temperature", "of": {"carriers": "electrons"}, "method": {"name": "Boltzmann equation at a constant relaxation time, on r²SCAN's bands with spin–orbit coupling", "program": "VASP 6.6.1 and BoltzTraP2 26.3.1", "known_error": "In our only tests with gaps over 1 eV in r²SCAN, on three oxides and TiCoSb, whose gaps reach 2.2 eV, it fell short of all 14 measured coefficients, typically by a third."}, "notes": ["The bands are VASP's, with its own PAW files, since our DFT code can't give spin–orbit coupling with the PAW files that we made to hold 4f in the core. So their gap without the coupling can differ from the ground state's.", "BoltzTraP2 interpolated the bands from 172 k-points that symmetry leaves distinct, and misses further points near the edges by about 1 meV.", "Each mass is that of one parabolic band with as many electrons and the same conductivity or Seebeck coefficient.", "The values without an axis are for grains of all orientations side by side.", "While one sign of carrier conducts, the coefficient depends on how the relaxation time changes with energy, and not on its length. The second set of values has scattering in proportion to the density of states, which in doped crystals missed measurements by more, nearly always falling short, and sometimes had the wrong sign.", "The highest power factor is sought among the dopings of 10¹⁷ to 10²¹ per cm³ that give the coefficient the carriers' own sign, and leave the Fermi level within 0.5 eV of the gap.", "Doping only moves the Fermi level in the static crystal's bands, which is crude at 10²¹ per cm³. Phonon drag and polarons are left out, and whether the crystal can be so doped or so heated isn't calculated.", "The remaining notes are on the crystal's structure and ground state.", "Er is calculated as trivalent, with its 4f electrons held in the core, so their moment and levels are left out. Its PAW file is pslibrary's, regenerated with an added f projector that was set by agreement with VASP.", "r²SCAN puts Cu's and Ag's filled d levels too high, so such a compound's gap is typically 0.6 to 1.1 eV too narrow, and can close."], "caution": "Some of these results are doubtful; see the notes after them.", "values": {"net_doping_per_cm3": [1e+18, 1e+19, 1e+20, 1e+21], "seebeck_coefficient_microvolt_per_K": {"300 K": [-436, -242, -85, null], "600 K": [-526, -330, -149, null], "900 K": [-579, -382, -193, null]}, "seebeck_coefficient_with_scattering_by_density_of_states_microvolt_per_K": {"300 K": [-386, -198, -59, null], "600 K": [-478, -283, -111, null], "900 K": [-530, -333, -149, null]}, "seebeck_coefficient_by_axis_microvolt_per_K": {"a": {"300 K": [-436, -243, -86, null], "600 K": [-527, -331, -150, null], "900 K": [-581, -384, -196, null]}, "b": {"300 K": [-437, -244, -86, null], "600 K": [-527, -330, -149, null], "900 K": [-578, -381, -192, null]}, "c": {"300 K": [-433, -240, -83, null], "600 K": [-522, -325, -144, null], "900 K": [-573, -376, -187, null]}}, "conductivity_over_relaxation_time_1e18_per_ohm_m_s": {"300 K": [0.048, 0.48, 4.8, null], "600 K": [0.048, 0.48, 4.7, null], "900 K": [0.047, 0.47, 4.6, null]}, "conductivity_over_relaxation_time_by_axis_1e18_per_ohm_m_s": {"a": {"300 K": [0.081, 0.81, 8.0, null], "600 K": [0.08, 0.8, 7.9, null], "900 K": [0.079, 0.79, 7.9, null]}, "b": {"300 K": [0.034, 0.34, 3.4, null], "600 K": [0.034, 0.34, 3.4, null], "900 K": [0.033, 0.33, 3.3, null]}, "c": {"300 K": [0.03, 0.3, 2.9, null], "600 K": [0.029, 0.29, 2.8, null], "900 K": [0.028, 0.28, 2.7, null]}}, "undoped_seebeck_coefficient_microvolt_per_K": {"900 K": -421}, "undoped_seebeck_coefficient_with_scattering_by_density_of_states_microvolt_per_K": {"900 K": -735}, "undoped_seebeck_coefficient_by_axis_microvolt_per_K": {"a": {"900 K": -428}, "b": {"900 K": -567}, "c": {"900 K": -260}}, "undoped_conductivity_over_relaxation_time_1e18_per_ohm_m_s": {"900 K": 0.0012}, "undoped_conductivity_over_relaxation_time_by_axis_1e18_per_ohm_m_s": {"a": {"900 K": 0.0019}, "b": {"900 K": 0.00075}, "c": {"900 K": 0.00076}}, "undoped_carriers_of_each_sign_per_cm3": {"900 K": 1.8e+16}, "fermi_level_above_the_conduction_band_bottom_eV": {"300 K": [-0.06, 0.0, 0.12, null], "600 K": [-0.19, -0.06, 0.1, null], "900 K": [-0.33, -0.15, 0.07, null]}, "conductivity_mass_in_electron_masses": {"300 K": [0.58, 0.58, 0.59, null], "600 K": [0.59, 0.59, 0.6, null], "900 K": [0.6, 0.6, 0.61, null]}, "seebeck_mass_in_electron_masses": {"300 K": [0.64, 0.64, 0.65, null], "600 K": [0.64, 0.64, 0.65, null], "900 K": [0.65, 0.65, 0.65, null]}, "highest_power_factor_over_relaxation_time_1e10_W_per_m_K2_s": {"300 K": 3.7, "600 K": 10, "900 K": 19}, "doping_at_that_power_factor_per_cm3": {"300 K": 5e+19, "600 K": 1e+20, "900 K": 2e+20}, "seebeck_coefficient_at_that_power_factor_microvolt_per_K": {"300 K": -129, "600 K": -131, "900 K": -136}, "gap_of_these_bands_eV": 1.39}, "structure": {"cell": {"a": 3.984, "b": 13.522, "c": 10.139}, "sites": [["Ba", "4c", 0, 0.256, 0.25], ["Er", "4a", 0, 0, 0], ["Cu", "4c", 0, 0.5322, 0.25], ["S", "4c", 0, 0.9351, 0.25], ["S", "8f", 0, 0.3696, 0.562]], "relaxed_in": "r²SCAN", "starting_structure": "a calculated one from the Materials Project"}, "ground_state": {"method": "r²SCAN", "program": "our DFT code", "energy_above_hull_meV_per_atom": 0, "magnetic_order_without_4f_moments": "none"}, "notes_on_the_results": {"notes": ["The bands have a gap of 1.39 eV, against a gap of 1.40 eV without spin–orbit coupling. The 4f electrons of Er are held in the core. That leaves out their moments, which would scatter the carriers, and their levels, which may lie in the gap and trap them.", "Within 0.3 eV of their bottom, the conduction bands have minima at the zone-boundary point k = (0, 1, 0) (one valley). Here k is in the reciprocal axes of the conventional cell. Valleys with a barrier of under 15 meV between them count as one.", "The undoped values hang on the gap, and the coefficient above all on the assumption that electrons and holes have the same relaxation time. At 900 K they hold only for a perfect crystal, since a real one's defects can outnumber so few carriers. At 300 and 600 K the gap is too wide for the sums to give them.", "A null Seebeck coefficient at one doping is where the Fermi level would lie over 0.5 eV beyond the gap, which wasn't calculated.", "The remaining notes are on the crystal's structure and ground state.", "Learned potentials relaxed some other structures of this formula and put them higher, and DFT didn't calculate them, so one may still be lower."]}, "run_times": {"this_property": ["VASP, r²SCAN single point, 2 runs (12 atoms): 91 s (24 k-points, light settings) and 4.7 min (96 k-points) on 4 vCPUs.", "VASP, r²SCAN single point with band energies (12 atoms, 48 k-points, bands at 96 k-points): 5.4 min on 16 vCPUs (AMD EPYC).", "VASP, r²SCAN+SOC single point with band energies, 3 runs (12 atoms, 48 k-points): from 18 min (bands at 34 k-points) to 48 min (bands at 85 k-points) on 16 vCPUs, summing to 91 min.", "BoltzTraP2, band interpolation and Boltzmann transport (12 atoms, 18 bands, 172 irreducible k-points): 4 s on 4 vCPUs (AMD EPYC).", "BoltzTraP2, band interpolation and search for valleys (12 atoms, 18 bands, 172 irreducible k-points): 2 s on 4 vCPUs (AMD EPYC).", "Together these used 26 vCPU-hours."]}}